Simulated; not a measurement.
{"formula": "Sc(NH3)Br3", "space_group": "P-1", "property": "band gap under pressure", "method": {"name": "r²SCAN+rVV10, from cells of slightly less and more volume with the shape and atoms relaxed, at 0 K", "program": "dft", "known_error": "In our tests of r²SCAN on nine mostly stiff crystals without moments, the gap's dE/d ln V was on average 1.0 eV from the measured one and its dE/dP 7 meV per GPa, though a soft crystal's error per GPa can be many times that."}, "notes": ["Its molecules, chains or layers are only weakly bound to one another, so the modulus, and any slope per GPa, is rough.", "The remaining notes are on the crystal's structure and ground state.", "The gap in r²SCAN+rVV10 is typically 20 to 30% too narrow, by our tests."], "structure": {"cell": {"a": 7.326, "b": 9.465, "c": 9.513, "alpha": 73.16, "beta": 77.44, "gamma": 79.06}, "sites": [["Sc", "2i", 0.0772, 0.1958, 0.4417], ["Sc", "2i", 0.4002, 0.3083, 0.0535], ["N", "2i", 0.2627, 0.2912, 0.5396], ["N", "2i", 0.3142, 0.794, 0.0412], ["H", "2i", 0.2057, 0.7702, 0.0044], ["H", "2i", 0.2331, 0.2671, 0.6535], ["H", "2i", 0.2498, 0.405, 0.5028], ["H", "2i", 0.2863, 0.7586, 0.1551], ["H", "2i", 0.3012, 0.9078, 0.0158], ["H", "2i", 0.4026, 0.254, 0.5135], ["Br", "2i", 0.0853, 0.4276, 0.2049], ["Br", "2i", 0.0973, 0.9586, 0.6728], ["Br", "2i", 0.2295, 0.6797, 0.4334], ["Br", "2i", 0.2245, 0.1845, 0.928], ["Br", "2i", 0.4051, 0.0799, 0.2937], ["Br", "2i", 0.4108, 0.5487, 0.8262]], "relaxed_in": "r²SCAN+rVV10", "starting_structure": "a measured one from the Crystallography Open Database"}, "values": {"gap_slope_with_pressure_meV_per_GPa": -173, "gap_slope_with_log_volume_eV": 2.36, "least_direct_gap_slope_with_log_volume_eV": 2.23, "hydrostatic_bulk_modulus_GPa": 13.7}, "ground_state": {"method": "r²SCAN+rVV10", "program": "dft", "energy_above_hull_meV_per_atom": 0, "band_gap_eV": 3.35, "magnetic_order": "none"}, "notes_on_the_results": {"notes": ["With 2% less and more volume (steps of 0.02 in ln V), and the shape and atoms relaxed, the pressure changes by +0.29 and −0.25 GPa, which is a bulk modulus of 13.7 GPa. Each 1% of volume changes a by 0.35%, b by 0.33% and c by 0.30%, and the angles too.", "The r²SCAN+rVV10 gap changes by −48 meV when squeezed and by +47 meV when stretched, so dE/d ln V is 2.36 eV and dE/dP is −172.6 meV per GPa.", "The least direct gap changes by −45 meV when squeezed and by +44 meV when stretched, so its dE/d ln V is 2.23 eV and its dE/dP is −162.7 meV per GPa."]}, "run_times": {"this_property": ["r²SCAN+rVV10 relaxation in a fixed cell, 11 runs (32 atoms, 64 k-points): from 19 s (1 step) to 57 s (6 steps) on 16 vCPUs (AMD EPYC), summing to 7.2 min.", "r²SCAN+rVV10 single point with band energies, 3 runs (32 atoms, 18 k-points, bands at 66 k-points): 16 to 22 s each on 16 vCPUs (AMD EPYC), summing to 55 s.", "Together these used 2.2 vCPU-hours."]}}